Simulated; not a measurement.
{"formula": "KAgTeBr6", "space_group": "P312", "property": "orbital make-up of the electronic states", "method": {"name": "r²SCAN+rVV10, with Löwdin's projections of the states", "program": "our DFT code", "known_error": "In our tests on 61 crystals, our DFT code and VASP agreed within 0.05 eV on a centre and 1 point on a share nine times in ten, but another choice of orbitals often changes a share by 10 to 60% of itself, and typically moves a centre by 0.1 eV, or by 0.3 for an early metal's d and 0.7 for a metal's p."}, "notes": ["Our DFT code projects the states on free atoms' orbitals, made orthogonal by Löwdin's method, and our own script averages over energy, so counts and shares are approximate.", "A shell's centre is the mean energy of the middle 80% of its filled states, over all its element's atoms, and its marks are the means around their 10% and 90% points. Its count includes its share of the bonds, so a formally empty shell has one too.", "Energies are from the valence-band top, and states are counted down to −12 eV, or −17 for K 3p, Te 5s, Te 5p and Br 4p. A shell may have gaps between its marks, so its centre is a mean and needn't be a level. Weight in a distant band can pull a mark far out, and the centre too.", "The shares of the highest filled and the lowest empty state are means over any states that are degenerate with them. Those within 0.3 eV can differ, since a flatter band nearby can outweigh that state.", "The rest of the states lies in shells that aren't named, such as most elements' outer s, or in no orbital, as between the atoms. Most metals' empty p shells aren't projected on, so their neighbours' counts and shares take in part of that weight.", "These states are calculated without spin–orbit coupling, which would split Br 4p and Te 5p.", "The remaining notes are on the crystal's structure and ground state.", "r²SCAN+rVV10 puts Cu's and Ag's filled d levels too high, so such a compound's gap is typically 1 to 2 eV too narrow, and can close.", "With spin–orbit coupling a gap in r²SCAN+rVV10 is usually too narrow, so it needn't be nearer the real one than the gap without."], "structure": {"cell": {"a": 7.235, "c": 6.789}, "sites": [["K", "1a", 0, 0, 0], ["Ag", "1d", "1/3", "2/3", 0.5], ["Te", "1f", "2/3", "1/3", 0.5], ["Br", "6l", 0.3753, 0.0126, 0.7328]], "relaxed_in": "r²SCAN+rVV10", "starting_structure": "a calculated one from the Alexandria database"}, "values": {"filled_shells": {"K 3p": {"electrons_per_atom": 6.0, "centre_eV": -12.71, "lower_mark_eV": -12.7, "upper_mark_eV": -12.7}, "Ag 4d": {"electrons_per_atom": 9.9, "centre_eV": -1.87, "lower_mark_eV": -3.0, "upper_mark_eV": -0.2}, "Te 5s": {"electrons_per_atom": 2.0, "centre_eV": -11.28, "lower_mark_eV": -15.5, "upper_mark_eV": -2.6}, "Te 5p": {"electrons_per_atom": 2.8, "centre_eV": null, "lower_mark_eV": null, "upper_mark_eV": -4.3}, "Br 4p": {"electrons_per_atom": 5.4, "centre_eV": -2.08, "lower_mark_eV": -4.2, "upper_mark_eV": -0.7}}, "shares_within_0.3_eV_of_the_valence_band_top_percent": {"Br 4p": 58, "Ag 4d": 40, "the rest": 1}, "shares_within_0.3_eV_of_the_conduction_band_bottom_percent": {"Te 5p": 49, "Br 4p": 42, "the rest": 9}, "shares_of_the_highest_filled_state_percent": {"Br 4p": 60, "Ag 4d": 39, "the rest": 1}, "shares_of_the_lowest_empty_state_percent": {"Te 5p": 51, "Br 4p": 40, "the rest": 9}}, "ground_state": {"method": "r²SCAN+rVV10", "program": "our DFT code", "energy_above_hull_meV_per_atom": 47, "magnetic_order": "none"}, "notes_on_the_results": {"notes": ["Part of Te 5p lies far down, among the s bands, which pull its lower mark down to −11.8 eV, and can pull its centre too, which comes out at −5.22 eV, so neither is given as a value.", "The highest energy at which K 3p holds most of the states is −12.65 eV, and the next band begins 1.40 eV above that.", "The remaining notes are on the crystal's structure and ground state.", "The crystal's relaxation began in space group C2 with 9 atoms in the primitive cell, and ended within 0.03 Å of the higher symmetry of space group P312."]}, "run_times": {"this_property": ["Our DFT code, r²SCAN+rVV10 single point with density of states (9 atoms, 4×4×4 k-mesh, 648-point k-mesh for the density of states): 73 s on 16 vCPUs (Intel Xeon)."]}}